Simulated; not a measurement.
{"formula": "C11H16N2O4S", "space_group": "P2_1", "property": "refractive index and optical absorption", "method": {"name": "r²SCAN+rVV10 by independent particles, moved to HSE06's gap, without excitons, local fields, phonons or spin–orbit coupling", "program": "dft", "known_error": "In our tests on three crystals of molecules or rare-gas atoms the refractive index was 6 to 9% too high, partly because their relaxed cells are denser than the measured ones."}, "notes": ["The onsets rest on HSE06's gap, which is too narrow in such crystals, and leave out excitons, which lower a real edge and so take back much of that error, or reverse it. In our two tests, that gap lay 0.3 and 0.4 eV above the measured edge of absorption.", "The remaining notes are on the crystal's structure and ground state.", "In a crystal of molecules, the gap in r²SCAN+rVV10 was typically 35 to 45% narrower than by G₀W₀ in our tests."], "caution": "The crystal's structure or ground state is in some doubt; see the notes after the results.", "values": {"refractive_index_at_long_wavelengths": 1.71, "electronic_permittivity": 2.93, "refractive_index_at_589_nm": 1.76, "refractive_index_at_589_nm_by_polarisation": {"at 13° from a": 1.72, "along b": 1.73, "at 27° from c": 1.82}, "birefringence_at_long_wavelengths": 0.085, "birefringence_at_589_nm": 0.099, "abbe_number": 21, "onset_of_direct_absorption_at_1_per_μm_eV": 3.67, "onset_above_band_gap_eV": 0.02, "onset_of_direct_absorption_at_10_per_μm_eV": 4.38, "direct_absorption_at_589_nm_per_μm": 0, "efficiency_of_an_ideal_solar_cell_0.5_μm_thick_by_direct_absorption_percent": 0.5}, "structure": {"cell": {"a": 9.273, "b": 7.127, "c": 9.828, "beta": 103.47}, "sites": [["C", "2a", 0.0456, -0.0191, 0.3738], ["C", "2a", 0.0893, 0.1422, 0.29], ["C", "2a", 0.1042, 0.859, 0.8278], ["C", "2a", 0.1326, 0.8151, 0.9784], ["C", "2a", 0.2139, 1, 0.8545], ["C", "2a", 0.2551, 0.9604, 0.0051], ["C", "2a", 0.2468, 0.2016, 0.3653], ["C", "2a", 0.288, 0.4193, 0.8842], ["C", "2a", 0.3017, 0.3682, 0.2952], ["C", "2a", 0.3646, 0.2571, 0.8324], ["C", "2a", 0.4044, 0.7542, 0.6606], ["H", "2a", 0.0122, 0.862, 0.6191], ["H", "2a", 0.0447, 0.7011, 0.3946], ["H", "2a", 0.086, 0.0994, 0.1826], ["H", "2a", 0.094, 0.78, 0.2412], ["H", "2a", 0.2176, 0.3719, 0.9523], ["H", "2a", 0.2317, 0.4912, 0.2959], ["H", "2a", 0.2473, 0.236, 0.474], ["H", "2a", 0.2203, 0.497, 0.7966], ["H", "2a", 0.3009, 0.336, 0.1864], ["H", "2a", 0.32, 0.0815, 0.3663], ["H", "2a", 0.2892, 0.7868, 0.6113], ["H", "2a", 0.3717, 0.5146, 0.9434], ["H", "2a", 0.4449, 0.189, 0.9166], ["H", "2a", 0.4193, 0.296, 0.7499], ["H", "2a", 0.4333, 0.6202, 0.6203], ["H", "2a", 0.4185, 0.7452, 0.7736], ["O", "2a", 0.0034, 0.5162, 0.5214], ["O", "2a", 0.0769, 0.7101, 0.0506], ["O", "2a", 0.2545, 0.1158, 0.7677], ["O", "2a", 0.3461, 1.0171, 0.1074], ["N", "2a", 0.0135, 0.7971, 0.7132], ["N", "2a", 0.071, 0.8078, 0.3358], ["S", "2a", 0.4856, 0.4434, 0.3834]], "relaxed_in": "r²SCAN+rVV10", "starting_structure": "a measured one from the Crystallography Open Database"}, "ground_state": {"method": "r²SCAN+rVV10", "program": "dft", "energy_above_hull_meV_per_atom": 215, "magnetic_order": "none"}, "notes_on_the_results": {"notes": ["Every transition is moved up by 0.90 eV, which makes the least direct gap 3.66 eV, as in HSE06. That is also its band gap.", "The transition across r²SCAN+rVV10's least direct gap, at Γ, is weak: its Kane energy 2|p|²/m is 0.02 eV, as a mean over polarisations. The first transition at that point whose mean Kane energy is 1 eV or more lies 1.24 eV higher.", "Some polarisation reaches 1 per μm at 3.66 eV, and at 4.08 eV all of them do, a spread of 0.43 eV. The first polarisation lies at 38° from a and the last at 47° from c, 86° apart. In between, the strongest absorption falls back to 1.7 per μm, at 3.88 eV.", "Up to 11 eV, the mean ε₂, smoothed by 0.1 eV, has peaks of 4.9 at 4.9 eV, 2.4 at 7.2 eV and 1.5 at 8.5 eV.", "The remaining notes are on the crystal's structure and ground state.", "The crystal's relaxation moved far from the starting structure.", "Its volume ends 8% smaller than in the measured structure from which it began. The calculation leaves out thermal and zero-point expansion."]}, "run_times": {"this_property": ["HSE06 single point with band energies (68 atoms, 18 k-points, bands at 6 k-points): 55 s on 32 vCPUs (Intel Xeon).", "r²SCAN+rVV10 single point with independent-particle optics (68 atoms, 24 k-points, 258 bands, k·p interpolation between the k-points): 83 s on 16 vCPUs (Intel Xeon).", "r²SCAN+rVV10 single point with independent-particle optics (68 atoms, 24 k-points, 1 k-point for the optics, 94 empty bands): 26 s on 16 vCPUs (AMD EPYC).", "Together these used 58 vCPU-minutes."]}}